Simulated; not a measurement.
{"formula": "YCuMnTe3", "space_group": "Cmcm", "property": "Bader charges", "method": {"name": "r²SCAN+rVV10, with Bader's analysis of the density", "program": "our DFT code", "known_error": "In our tests on over 100 crystals, our DFT code's and VASP's mean charges of an element differed by 0.01 e in the median, and by about 0.3 e at most, in perchlorates, where our DFT code's match a calculation with all the electrons."}, "notes": ["Sites are numbered by element in the order of the structure's list, and are given only where an element's atoms differ by 0.05 e or more.", "A Bader charge is not an oxidation state: in a salt it's usually smaller, and in an alloy it also counts how the atoms share the space.", "Our own script averages the atoms' charges, and gives any maximum of the density on a bond between two like atoms of a non-metal or metalloid to those atoms.", "The values leave out spin–orbit coupling.", "The remaining notes are on the crystal's structure and ground state.", "The ground state's two gaps alone don't show whether spin–orbit coupling has inverted the bands.", "Without a U, the gap in r²SCAN+rVV10 of a compound with moments on an open d shell can be several times too narrow.", "With spin–orbit coupling a gap in r²SCAN+rVV10 is usually too narrow, unless the bands are inverted, so it needn't be nearer the real one than the gap without.", "r²SCAN+rVV10 can choose the wrong magnetic order, or give one to a crystal that really has none."], "structure": {"cell": {"a": 4.131, "b": 14.502, "c": 11.302}, "sites": [["Y", "4a", 0, 0, 0], ["Cu", "4c", 0, 0.479, 0.25], ["Mn", "4c", 0, 0.8669, 0.25], ["Te", "4c", 0, 0.0857, 0.25], ["Te", "8f", 0, 0.3527, 0.0742]], "relaxed_in": "r²SCAN+rVV10", "starting_structure": "a calculated one from the Open Quantum Materials Database"}, "values": {"mean_charges_e": {"Y": 1.81, "Cu": -0.04, "Mn": 0.94, "Te": -0.9}, "charges_of_unlike_sites_e": {"Te1": -0.81, "Te2": -0.95}, "mean_basin_volumes_Å3": {"Y": 16.0, "Cu": 14.8, "Mn": 15.9, "Te": 40.9}}, "ground_state": {"method": "r²SCAN+rVV10", "program": "our DFT code", "energy_above_hull_meV_per_atom": 83, "magnetic_order": "antiferromagnetic"}, "run_times": {"this_property": ["Our DFT code, r²SCAN+rVV10 single point with Bader charges (12 atoms, 108 k-points, spin-polarised): 58 s on 16 vCPUs (AMD EPYC)."]}}